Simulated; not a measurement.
{"formula": "ScMgPt2", "space_group": "Cmmm", "property": "electric field gradients and quadrupole couplings", "method": {"name": "r²SCAN", "program": "dft", "known_error": "These runs use's own PAW data, which differ from the ground state's."}, "notes": ["The gradients are for atoms at rest. Vzz is the tensor's principal value of largest size. A coupling is the size of eQVzz/h, for the isotope's tabulated quadrupole moment Q (Stone, IAEA, INDC(NDS)-0833, 2021).", "Spin–orbit coupling is left out, which can move the gradients at and beside Pt. In our tests it moved some heavy elements' by next to nothing, and Bi's in Bi₂Se₃ by over half.", "We haven't compared a gradient at Pt with measurement, so the known error doesn't cover it."], "caution": "Some of these results are doubtful; see the notes after them.", "structure": {"cell": {"a": 6.003, "b": 6.578, "c": 3.364}, "sites": [["Sc", "2a", 0, 0, 0], ["Mg", "2b", 0.5, 0, 0], ["Pt", "4f", 0.25, 0.25, 0.5]], "relaxed_in": "r²SCAN", "starting_structure": "a calculated one from the Open Quantum Materials Database"}, "values": {"sites": {"Sc": {"Vzz_1e21_V_per_m2": 1.59, "asymmetry": 0.34, "isotope": "45Sc", "quadrupole_coupling_size_MHz": 8.46, "highest_NQR_line_MHz": 1.79}, "Mg": {"Vzz_1e21_V_per_m2": -0.37, "asymmetry": 0.41, "isotope": "25Mg", "quadrupole_coupling_size_MHz": 1.77, "highest_NQR_line_MHz": 0.516}, "Pt": {"Vzz_1e21_V_per_m2": -13.2, "asymmetry": 0.17, "Vzz_axis": "at 47° to its shortest bond (to Mg)"}}}, "ground_state": {"method": "r²SCAN", "program": "dft", "energy_above_hull_meV_per_atom": 40, "magnetic_order": "none"}, "notes_on_the_results": {"notes": ["By Löwdin's projections in the DFT code, Pt's d orbitals hold 9.19 electrons, and dxy + dx²−y² − (dxz + dyz)/2 − dz² is +0.03, with z along the axis of Vzz. These counts move charge from anions to cations, so they compare only between sites with like neighbours, and to about 0.03 electron. A positive imbalance makes Vzz more positive, but uneven p orbitals, which aren't counted, often outweigh it.", "The gradient at Pt is what is left of large parts that cancel.", "At Sc and Mg, a coarser mesh of k-points may change the gradient by up to a quarter, or by 0.04 × 10²¹ V/m² where it is small.", "The remaining notes are on the crystal's structure and ground state.", "The crystal lies 40 meV per atom above another structure of this formula, one from OQMD in space group P4/mmm."]}, "run_times": {"this_property": ["r²SCAN single point with electric field gradients (4 atoms, 15,162 k-points): 2.0 min on 4 vCPUs (Intel Xeon).", "r²SCAN single point with electric field gradients on a coarser k-mesh as a check (4 atoms, 5,832 k-points): 55 s on 4 vCPUs (Intel Xeon).", "r²SCAN single point (4 atoms, 3,146 k-points): 36 s on 4 vCPUs (Intel Xeon).", "Together these used 14 vCPU-minutes."]}}